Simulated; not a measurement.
{"formula": "Sc6Rh2Sn", "space_group": "Immm", "property": "orbital make-up of the electronic states", "method": {"name": "r²SCAN, with Löwdin's projections of the states", "program": "our DFT code", "known_error": "In our tests on 61 crystals, our DFT code and VASP agreed within 0.05 eV on a centre and 1 point on a share nine times in ten, but another choice of orbitals often changes a share by 10 to 60% of itself, and typically moves a centre by 0.1 eV, or by 0.3 for an early metal's d and 0.7 for a metal's p."}, "notes": ["Our DFT code projects the states on free atoms' orbitals, made orthogonal by Löwdin's method, and our own script averages over energy, so counts and shares are approximate.", "A shell's centre is the mean energy of the middle 80% of its filled states, over all its element's atoms, and its marks are the means around their 10% and 90% points. Its count includes its share of the bonds, so a formally empty shell has one too.", "Energies are from the Fermi level, and states are counted down to −12 eV, or −17 for Sc 3d, Sn 5s and Sn 5p. A shell may have gaps between its marks, so its centre is a mean and needn't be a level. Weight in a distant band can pull a mark far out, and the centre too.", "Densities of states are of both spins, and are converged to about 5%, except beside narrow peaks and in dips. Those at the Fermi level are averaged over about 0.1 eV, so beside a steep edge they take in its tail.", "The rest of the states lies in shells that aren't named, such as most elements' outer s, or in no orbital, as between the atoms. Most metals' empty p shells aren't projected on, so their neighbours' counts and shares take in part of that weight.", "The d shell of Sc is wide enough to take in part of the neighbours' states, so its weight in the filled states and at the Fermi level can be too high.", "These states are calculated without spin–orbit coupling, which would split Sn 5p."], "structure": {"cell": {"a": 8.867, "b": 8.969, "c": 9.648}, "sites": [["Sc", "8l", 0, 0.2912, 0.2371], ["Sc", "8m", 0.1972, 0, 0.1717], ["Sc", "8n", 0.2886, 0.3149, 0], ["Rh", "4g", 0, 0.1632, 0], ["Rh", "4i", 0, 0, 0.3632], ["Sn", "2b", 0, 0.5, 0.5], ["Sn", "2d", 0.5, 0, 0.5]], "relaxed_in": "r²SCAN", "starting_structure": "a calculated one from the Alexandria database"}, "values": {"filled_shells": {"Sc 3d": {"electrons_per_atom": 1.8, "centre_eV": -1.66, "lower_mark_eV": -3.7, "upper_mark_eV": -0.2}, "Rh 4d": {"electrons_per_atom": 8.4, "centre_eV": -3.02, "lower_mark_eV": -3.9, "upper_mark_eV": -1.8}, "Sn 5s": {"electrons_per_atom": 1.4, "centre_eV": -7.96, "lower_mark_eV": -8.5, "upper_mark_eV": -4.8}, "Sn 5p": {"electrons_per_atom": 3.4, "centre_eV": -2.68, "lower_mark_eV": -4.3, "upper_mark_eV": -1.2}}, "states_at_the_fermi_level_per_eV_per_atom": 0.73, "mean_states_per_eV_per_atom_in_ranges_from_the_fermi_level": {"−1.5 to 0 eV": 0.68, "−0.3 to 0 eV": 0.88, "0 to 0.3 eV": 0.62, "0 to 1.5 eV": 1.26}, "shares_at_the_fermi_level_percent": {"Sc 3d": 76, "Rh 4d": 5, "Sn 5p": 2, "the rest": 17}, "states_at_the_fermi_level_per_eV_per_atom_of_its_element": {"Sc 3d": 0.83, "Rh 4d": 0.18, "Sn 5s": 0.01, "Sn 5p": 0.11}}, "ground_state": {"method": "r²SCAN", "program": "our DFT code", "energy_above_hull_meV_per_atom": 35, "magnetic_order": "none"}, "notes_on_the_results": {"notes": ["Within 1.5 eV of the Fermi level the density of states, per eV and atom and averaged over about 0.1 eV, is highest (2.10) at +0.95 eV. Within 1.5 eV of the Fermi level it is lowest (0.44) at the lower end of that range."]}, "run_times": {"this_property": ["Our DFT code, r²SCAN single point with density of states (18 atoms, 6×6×6 k-mesh, 11×11×11 k-mesh for the density of states): 78 s on 16 vCPUs (AMD EPYC)."]}}